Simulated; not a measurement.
{"formula": "Sr2CuGe2O7", "space_group": "P-42_1m", "property": "magnetic ordering temperature, exchange couplings and magnons", "method": {"name": "r²SCAN fit to collinear orders' energies, with a classical Monte Carlo", "program": "The DFT code and UppASD 6.0.2", "known_error": "Our tests had too few crystals with such spins to give its error."}, "notes": ["The couplings are from the energies of collinear orders, with the relaxed crystal held. 13 runs were made, in cells of up to 48 atoms. The k-meshes have 12 to 27 points.", "This fit gave KCuF₃ five times its measured temperature, so with spins on Cu its temperatures may be far too high.", "The Curie–Weiss temperature is much rougher than an ordering temperature, and can have the wrong sign where couplings compete.", "A coupling's neighbours are the number of such pairs that an atom of its first site has, on average.", "With the same couplings, quantum spins S would have mean-field and Curie–Weiss temperatures (S + 1)/S times as large as these classical ones.", "The remaining notes are on the crystal's structure and ground state.", "r²SCAN can choose the wrong magnetic order, or give one to a crystal that really has none."], "caution": "Some of these results are doubtful; see the notes after them.", "structure": {"cell": {"a": 8.295, "c": 5.209}, "sites": [["Sr", "4e", 0.1652, 0.6652, 0.4906], ["Cu", "2a", 0, 0, 0], ["Ge", "4e", 0.3595, 0.8595, 0.033], ["O", "2c", 0, 0.5, 0.8281], ["O", "4e", 0.3656, 0.8656, 0.7025], ["O", "8f", 0.0852, 0.1809, 0.8131]], "relaxed_in": "r²SCAN", "starting_structure": "a calculated one from the Materials Project"}, "values": {"neel_temperature_K": 1.9, "mean_field_temperature_K": 4.5, "curie_weiss_temperature_K": -4.5, "model_keeps_the_order": true, "magnon_bandwidth_meV": 2.3, "fastest_magnon_speed_km_per_s": 1.5, "mean_spins_with_what_they_induce_μB": {"Cu": 1.0}, "chief_couplings": [{"pair": "Cu–Cu", "distance_Å": 5.87, "neighbours": 4, "spins": "opposed", "J_meV": -0.29}]}, "ground_state": {"method": "r²SCAN", "program": "dft", "energy_above_hull_meV_per_atom": 49, "magnetic_order": "antiferromagnetic"}, "notes_on_the_results": {"notes": ["They are fitted to E = −Σ J e·e over pairs of unit vectors, so a positive J favours parallel spins. There are 4 couplings, out to 8.3 Å, which take in those of longer bonds. Of the couplings, 3 are too small to tell from none, and taken as none. The fit misses the energies by 0.04 meV per spin, where those energies span 1.2 meV per spin. So large a misfit could hide weak couplings that matter, so the results are rough.", "All of one atom's couplings add up to: Cu +1.16 meV. In such a sum each counts as positive where it favours this order. In the model, parallel spins lie 1.2 meV per spin above this order, with the structure held.", "In the model this order is stable against every small turn, so no spiral, canting or other order lies lower.", "In one direction its order has next to no stiffness, since its layers or chains are hardly coupled or since couplings cancel, and a lone layer or chain of such spins never quite orders. So the Monte Carlo's figure is only an estimate: the temperature at which the order spreads across the finite sample that was simulated, or across one of its layers. Whether and where the real crystal orders would depend on its anisotropy and on quantum fluctuations, which are left out.", "The magnons are from linear spin-wave theory without anisotropy. The long waves' speed in the slowest direction couldn't be settled.", "The remaining notes are on the crystal's structure and ground state.", "Without a U, the gap in r²SCAN of a compound with moments on an open d shell can be several times too narrow."]}, "run_times": {"this_property": ["r²SCAN single point, 3 runs (spin-polarised): from 28 s (24 atoms, 24 k-points) to 48 s (48 atoms, 12 k-points) on 4 vCPUs (AMD EPYC), summing to 1.8 min.", "r²SCAN single point, 10 runs (48 atoms, spin-polarised): from 17 s (12 k-points) to 28 s (3×3×3 k-mesh) on 16 vCPUs (AMD EPYC), summing to 3.6 min.", "UppASD, classical Heisenberg Monte Carlo temperature scan with the model's ground state and spin waves (2 spins and 4 couplings per cell, supercells of some thousands of spins): 56 s on 16 vCPUs (AMD EPYC).", "Together these used 80 vCPU-minutes."]}}